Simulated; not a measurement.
{"formula": "K3PtO2", "space_group": "Pnnm", "property": "relaxed structure and formation energy", "method": {"name": "r²SCAN", "program": "dft", "known_error": "On oxides and halides in our tests, it missed measured formation enthalpies by 0.07 eV per atom and volumes by 1% on average. Its competing phases and elements may have used any of our builds. Put on one zero, their energies agreed within 0.13 meV per atom in nine of ten, but about one magnetic run in fifty ended in another state."}, "notes": ["A learned potential took the relaxation's first steps, and DFT finished it. No distortion of lower symmetry was looked for, except any that an order of spins or orbitals brings, so the crystal may be unstable against one.", "The values with spin–orbit coupling rest on a further run, with no atom moved and the spins started along c. All the others leave it out.", "The hull is built from a list of measured and predicted phases of these elements, in the same method. Most of those were relaxed by a learned potential and then loosely by DFT, which in a few left the potential's cell as it was.", "In our tests the cohesive energies of 22 transition metals missed by 0.4 eV per atom on average, and a compound carries its elements' errors in proportion.", "A label such as K1 counts that element's sites, in the structure's order.", "The formation energy is relative to bcc K, fcc Pt and O₂ molecules.", "Its gap is called direct or indirect in the zone of the magnetic cell, which is twice as large as the crystal's primitive cell and folds its bands.", "The magnetic orders were compared without spin–orbit coupling, which is strong on Pt, and can change which is lowest.", "r²SCAN can choose the wrong magnetic order, or give one to a crystal that really has none."], "caution": "Some of these results are doubtful; see the notes after them.", "values": {"formation_energy_eV_per_atom": -1.097, "energy_above_hull_meV_per_atom": 16, "cohesive_energy_eV_per_atom": 3.42, "band_gap_eV": 0.39, "gap_is_direct": true, "least_direct_gap_eV": 0.39, "density_g_per_cm3": 4.3, "volume_Å3_per_atom": 22.14, "magnetic_order": "antiferromagnetic", "kind_of_order_is_decided_in_this_method": false, "net_moment_μB_per_formula_unit": 0.0, "formation_energy_with_spin_orbit_eV_per_atom": -1.092, "band_gap_with_spin_orbit_eV": 0.4, "dimensions_of_bonding": 3, "is_polar": false, "nearest_neighbours_Å": {"Pt–O": 1.94, "K–O": 2.57}, "neighbours": {"K1": "4 O at 2.86 Å [KO₄ square, angles 81 to 99°]", "K2": "3 O (1 at 2.57 and 2 at 2.64 Å) [KO₃ trigonal plane]", "Pt": "2 O at 1.94 Å (180° apart)", "O": "1 Pt at 1.94 Å and 5 K (1 at 2.57, 2 at 2.64 and 2 at 2.86 Å) [OPtK₅ octahedron, uneven bonds, angles 75 to 111°]"}, "shortest_distances_of_other_pairs_Å": {"K–Pt": 3.32, "K–K": 3.35}, "lowest_mixture_of_other_formulas": [{"formula": "K2PtO2", "space_group": "Immm", "share_of_atoms": 0.5, "formation_energy_eV_per_atom": -1.211, "structure_is_by_analogy": true}, {"formula": "K2O", "space_group": "Fm-3m", "share_of_atoms": 0.4, "formation_energy_eV_per_atom": -1.167, "structure_is_from": "the Materials Project"}, {"formula": "KPt2", "space_group": "P-1", "share_of_atoms": 0.1, "formation_energy_eV_per_atom": -0.321, "structure_is_from": "our own calculations"}], "energy_above_that_mixture_meV_per_atom": 7}, "structure": {"cell": {"a": 5.761, "b": 10.623, "c": 4.342}, "sites": [["K", "2a", 0, 0, 0], ["K", "4g", 0.3977, 0.2295, 0], ["Pt", "2c", 0, 0.5, 0], ["O", "4g", 0.2588, 0.6169, 0]], "relaxed_in": "r²SCAN", "before_relaxation": {"source": "a calculated one from the Open Quantum Materials Database", "space_group": "Pnnm", "cell": {"a": 5.802, "b": 10.9, "c": 4.307}, "sites": [["K", "2a", 0, 0, 0], ["K", "4g", 0.4113, 0.2281, 0], ["Pt", "2c", 0, 0.5, 0], ["O", "4g", 0.2548, 0.618, 0]]}}, "notes_on_the_results": {"notes": ["The lowest orders that were compared lie within 1 meV per magnetic atom of each other, so in this method the crystal would order only below about 10 K, if at all, unless other pairs of spins couple more strongly.", "The crystal lies 16 meV per atom above another structure of this formula, one built by analogy in space group P4_12_12. That structure has a formation energy of −1.113 eV per atom and 21.7 Å³ per atom, and is listed with 24 atoms in its primitive cell. On its own mesh of k-points, that structure's gap is 0.3 eV in r²SCAN (a full calculation may find another magnetic order, and a gap that differs by about 1 eV).", "The magnetic order is undecided, since the lowest states are too close to rank with confidence.", "The gap depends on the order: in r²SCAN and on the same k-points, another state, with a net moment of 1.0 μB per formula unit, has a gap that is 0.12 eV narrower.", "Spin–orbit coupling changes the gap by at most a third, and on average narrows the direct gaps by under a third of the least one, so the bands are taken not to be inverted by it.", "Without a U, the gap in r²SCAN of a compound with moments on an open d shell can be several times too narrow."]}, "run_times": {"relaxation_and_ground_state": ["The learned potential PET-MAD, first guess at the structure, which DFT may not use (12 atoms): 28 s on 4 vCPUs (AMD EPYC).", "r²SCAN single point, 10 runs: from 11 s (12 atoms, 48 k-points, light settings) to 37 s (12 atoms, 150 k-points, spin-polarised) on 4 vCPUs (Intel Xeon), summing to 3.9 min.", "r²SCAN single point, 5 runs (spin-polarised): from 13 s (12 atoms, 180 k-points) to 43 s (24 atoms, 90 k-points) on 16 vCPUs, summing to 2.1 min.", "r²SCAN relaxation (12 atoms, 105 k-points, spin-polarised, 7 steps): 31 s on 16 vCPUs (AMD EPYC).", "r²SCAN single point with band energies, 3 runs (24 atoms, spin-polarised): from 20 s (24 k-points, bands at 13 k-points) to 39 s (90 k-points, bands at 69 k-points) on 16 vCPUs, summing to 97 s.", "r²SCAN+SOC single point with band energies, 2 runs (24 atoms, 24 k-points): 32 s (bands at 13 k-points) and 89 s (with a search for the band edges over many further k-points) on 16 vCPUs.", "Together these used 2.0 vCPU-hours."]}}